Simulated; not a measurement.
{"formula": "BiCrUO6", "space_group": "P-31c", "property": "refractive index and optical absorption", "method": {"name": "r²SCAN+U by independent particles, moved to HSE06's gap, without excitons, local fields, phonons or spin–orbit coupling", "program": "dft", "known_error": "We have no test on magnets, and in our tests on 54 other crystals with direct gaps over 1.2 eV, it missed the refractive index measured below the gap by 3% on average."}, "notes": ["Spin–orbit coupling, which is left out, narrows the band gap by an estimated 0.20 eV, and may move the onsets by as much.", "The onsets share the error of HSE06's gap. In our tests on 44 magnetic insulators of 3d metals, HSE06 missed the measured gap, mostly an edge of absorption, by 0.7 eV on average, and was usually too wide.", "Coordinates of k are in the reciprocal axes of the conventional cell.", "The remaining notes are on the crystal's structure and ground state.", "In our tests on oxides, the gap in r²SCAN with a U missed measured ones by 0.5 eV on average, and was about as often too wide as too narrow.", "With spin–orbit coupling a gap in r²SCAN+U is usually too narrow, so it needn't be nearer the real one than the gap without.", "r²SCAN+U can choose the wrong magnetic order, or give one to a crystal that really has none."], "structure": {"cell": {"a": 5.375, "c": 9.925}, "sites": [["Bi", "2b", 0, 0, 0], ["Cr", "2c", "1/3", "2/3", 0.25], ["U", "2d", "2/3", "1/3", 0.25], ["O", "12i", 0.0126, 0.3655, 0.1404]], "relaxed_in": "r²SCAN+U (U = 1 eV on Cr and 1 eV on uranium)", "starting_structure": "a calculated one from the Alexandria database"}, "values": {"refractive_index_at_long_wavelengths": 2.29, "electronic_permittivity": 5.26, "refractive_index_at_589_nm": 2.39, "refractive_index_at_589_nm_by_polarisation": {"across c": 2.43, "along c": 2.31}, "birefringence_at_long_wavelengths": 0.112, "birefringence_at_589_nm": 0.121, "abbe_number": 16, "onset_of_direct_absorption_at_1_per_μm_eV": 3.09, "onset_above_band_gap_eV": 0.03, "onset_of_direct_absorption_at_10_per_μm_eV": 3.63, "direct_absorption_at_589_nm_per_μm": 0, "efficiency_of_an_ideal_solar_cell_0.5_μm_thick_by_direct_absorption_percent": 2.8}, "ground_state": {"method": "r²SCAN+U", "program": "dft", "energy_above_hull_meV_per_atom": 40, "magnetic_order": "antiferromagnetic"}, "notes_on_the_results": {"notes": ["Every transition is moved up by 1.27 eV, which makes the least direct gap 3.05 eV, as in HSE06. That is also its band gap.", "The transition across r²SCAN+U's least direct gap, at a point near k = (0.17, 0, 0), is forbidden or nearly so: its Kane energy 2|p|²/m is under 0.01 eV. No transition at that point up to 3.0 eV higher has a mean Kane energy of 1 eV.", "The polarisations' onsets lie close together: their spread, from where one reaches 1 per μm to where all do, is 0.04 eV.", "Up to 10 eV, the mean ε₂, smoothed by 0.1 eV, has peaks of 2.6 at 3.8 eV, 3.9 at 4.5 eV, 4.2 at 5.3 eV and 7.5 at 7.5 eV.", "Sunlight (AM1.5G) offers 1.6 mA/cm² above the band gap of 3.05 eV, of which a film 500 nm thick on a mirror, with no reflection at its front, absorbs 1.1. With only the radiative loss of a perfect absorber with that gap, a film's efficiency would be 2.8%.", "In a magnet one shift for all transitions is crude, and those within an ion's own shell, which colour many such crystals, are missing. If p, d or f levels of Bi and uranium form a band edge, spin–orbit coupling mixes them, which can brighten a weak or forbidden transition, though not one that parity forbids. r²SCAN+U misplaces the f levels of uranium, so the transitions from or to them are unreliable."]}, "run_times": {"this_property": ["HSE06 single point with band energies (18 atoms, 48 k-points, bands at 4 k-points, spin-polarised): 3.5 min on 16 vCPUs (Intel Xeon).", "r²SCAN+U single point with independent-particle optics, 2 runs (18 atoms, 196 k-points, spin-polarised): 22 s (1 k-point for the optics, 60 empty bands) and 13 min (88 empty bands, k·p interpolation between the k-points) on 16 vCPUs.", "Together these used 4.6 vCPU-hours."]}}